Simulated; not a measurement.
{"property": "hyperfine couplings of a paramagnetic defect, as ESR and ENDOR would see them", "host": "zircon, ZrSiO₄", "formula": "ZrSiO4", "defect": "N on a site of O next to P on a site of Si", "symbol": "N_O–P_Si", "charge": 1, "spin_S": "1/2", "method": "Every coupling is calculated by DFT, and not measured, in the plane-wave PAW program VASP 6.6.1 (a patched build), with the tensors as in Szász, Hornos, Marsman and Gali (Phys. Rev. B 88, 075202). Each is under its method's name: the screened hybrid HSE06; DD-PBE0, an unscreened hybrid with a share of 1/ε∞ = 0.257 of exact exchange (with ε∞ from r²SCAN in our DFT code); the meta-GGA r²SCAN; or the GGA PBEsol. With less exact exchange a trapped carrier tends to spread further. The cell has 180 sites, on r²SCAN's lattice from our DFT code, with the Γ point alone, a cutoff of 400 eV and the PAW files N, O, P_GW, Si_GW and Zr_sv_GW. The starting structure and the spin came from an earlier search over sites, shapes and spins, in r²SCAN and HSE06 in our DFT code. HSE06 relaxed it at that spin, aiming at forces under 0.05 eV/Å. Each method was then made self-consistent at that one structure and spin, from HSE06's orbitals. The contact term includes VASP's perturbative term for the core's polarisation at N and O, which VASP finds with a GGA's potential in every method. It leaves out the frozen core's polarisation at P, Si and Zr. The calculation is scalar-relativistic, with no spin–orbit coupling, and so has no g shift and no orbital term. It has no vibrations either. Nuclear spins, moments and abundances are from EasySpin's table, after Stone (IAEA INDC(NDS)-0658 and 0650).", "lab_check": "For nuclei other than transition-metal guests' own, the method passed its check against 73 measured couplings of 45 centres: HSE06's median error in a coupling's size was 7%, with 65 within 30%. DD-PBE0's was 7%, r²SCAN's 10% and PBEsol's 19%. HSE06's median error in 16 measured quadrupole couplings' sizes was 8%, and 58 of 71 centres had the point group of their source's model. Signs weren't checked, and many of the measured values were read from abstracts or from others' tables. Another 8 measured centres have no finished calculation.", "known_error": "In tests in HSE06 on a few centres, the largest coupling of the atom with the most spin changed by up to 7% in a cell twice as large (5 centres, in SiC, AlN, Si₃N₄ and HfO₂), by up to 3% with a higher cutoff and finer grids (9 centres), and by under 1% when relaxed further (10). In the first two of those tests, weaker couplings changed by up to 11% and 6%. All of those were at the Γ point. For five more centres in smaller cells of InGaZnO₄, In₂O₃ and ZnO, three of them at a mean-value point, the higher cutoff and finer grids changed none by over 4%. In narrower gaps the spin reaches further, and the errors are larger: for Se⁺ in Si, in PBEsol, 512 sites on a mesh changed the nearest Si's coupling by about 20%, and a weaker one by over a factor of two. Each PAW file was tested on a few small radicals or free ions, against all-electron X2C in PySCF in the same functional, with the coupling's operator by our own code. Each isotope below has VASP's error in a for the worst test with s-like spin, and for the worst with pure p or d spin, whose a comes from polarisation alone, where there was such a test. Those errors are percentages of the all-electron HSE06 value, and a positive one lies on the side away from zero. With p or d spin, much of r²SCAN's and PBEsol's difference from HSE06 in a is this error in the core's treatment, so b and the atoms' spins compare the functionals more fairly. The field gradients weren't tested in that way. Quadrupole couplings of B, Zn, Ga, Ge and In may be somewhat off. Searching 61 defects again, with three times the random moves, found a lower state at 7 of their 183 stable charges (4%).", "definitions": "Couplings are for H = S·A·I, with the state's whole spin S, and include the sign of the isotope's magnetic moment. The isotropic part a is the contact term. The axial part b is half of the dipolar principal value of largest size, so an axial tensor has a + 2b along its axis and a − b across it. At g = 2, 28.0 MHz splits a line by 1 mT. Vzz is the electric field gradient's principal value of largest size, and η is |Vxx − Vyy|/|Vzz|. In the methods other than HSE06, b and Vzz are from the principal values whose axes lie nearest to HSE06's. An atom's spin is the net spin, in electrons, of all the space that is nearer to it than to any other atom, so a vacancy's is shared among its neighbours. The parts by angular momentum are those within its PAW sphere, which misses much of a diffuse orbital and can take in some of a neighbour's. Places are in Å from the defect's middle. They and the axes are in the Cartesian frame of the primitive cell below. A small v is a vacancy.", "notes": ["A small a of Zr is rough, and wasn't used in finding the point group. The couplings were calculated with VASP's fine grid doubled. "], "structure_in_HSE06": {"in_words": "One N lies on a 3-fold site of O, with 1 P at 1.63 Å, 2 Zr at 2.26 to 2.33 Å and 8 O at 2.43 to 2.86 Å. One P lies on a 4-fold site of Si, with 3 O at 1.54 Å and 1 N at 1.63 Å. Those two atoms are 1.63 Å apart.", "atoms_as_element_x_y_z_spin": ["N 0.00 -0.63 -0.53 0.84", "P 0.00 0.63 0.53 0.01", "O 0.00 1.80 -0.46 0.02", "O 1.19 0.60 1.50 0.03", "O -1.19 0.60 1.50 0.03", "Zr 0.00 -2.83 -1.00 -0.01", "Zr 0.00 0.55 -2.54 -0.01", "O 0.00 -1.55 -2.91 0.00", "O -2.06 0.56 -2.04 0.02", "O 2.07 0.56 -2.05 0.02", "O 1.22 -2.77 0.92 0.01", "O -1.22 -2.77 0.92 0.01"]}, "spin_on_all_atoms_by_element": {"HSE06": {"N": 0.84, "O": 0.16, "P": 0.01, "Si": 0.0, "Zr": -0.02}, "DD-PBE0": {"N": 0.84, "O": 0.16, "P": 0.01, "Si": 0.0, "Zr": -0.02}, "r²SCAN": {"N": 0.81, "O": 0.2, "P": 0.01, "Si": 0.0, "Zr": -0.02}, "PBEsol": {"N": 0.73, "O": 0.27, "P": 0.01, "Si": 0.0, "Zr": -0.01}}, "isotopes": {"¹⁴N": {"I": "1", "γ/2π_MHz/T": 3.078, "Q_barn": 0.02044, "natural_abundance_percent": 99.632, "tests_on_radicals": {"with s-like spin": {"all_electron_a_in_HSE06_MHz": 127, "VASP's_error_percent": {"HSE06": 2, "r²SCAN": 13, "PBEsol": 5}}, "with pure p spin": {"all_electron_a_in_HSE06_MHz": 26.2, "VASP's_error_percent": {"HSE06": 6, "r²SCAN": 67, "PBEsol": 22}}, "VASP's_error_in_b_in_HSE06_percent": 3}}, "³¹P": {"I": "1/2", "γ/2π_MHz/T": 17.251, "natural_abundance_percent": 100.0, "tests_on_radicals": {"with s-like spin": {"all_electron_a_in_HSE06_MHz": 1159, "VASP's_error_percent": {"HSE06": 2, "r²SCAN": -4, "PBEsol": 3}}, "with pure p spin": {"all_electron_a_in_HSE06_MHz": 131, "VASP's_error_percent": {"HSE06": 14, "r²SCAN": -21, "PBEsol": 31}}, "VASP's_error_in_b_in_HSE06_percent": -1}}, "¹⁷O": {"I": "5/2", "γ/2π_MHz/T": -5.774, "Q_barn": -0.0256, "natural_abundance_percent": 0.038, "tests_on_radicals": {"with s-like spin": {"all_electron_a_in_HSE06_MHz": -275, "VASP's_error_percent": {"HSE06": 3, "r²SCAN": 15, "PBEsol": 6}}, "with pure p spin": {"all_electron_a_in_HSE06_MHz": -58.8, "VASP's_error_percent": {"HSE06": 5, "r²SCAN": 69, "PBEsol": 19}}, "VASP's_error_in_b_in_HSE06_percent": 2}}, "⁹¹Zr": {"I": "5/2", "γ/2π_MHz/T": -3.975, "Q_barn": -0.176, "natural_abundance_percent": 11.22, "tests_on_radicals": {"with pure d spin": {"all_electron_a_in_HSE06_MHz": 241, "VASP's_error_percent": {"HSE06": 16, "r²SCAN": 58}}, "with s-like spin": {"all_electron_a_in_HSE06_MHz": -255, "VASP's_error_percent": {"HSE06": -12, "r²SCAN": -9, "PBEsol": -10}}, "VASP's_error_in_b_in_HSE06_percent": 0}}, "²⁹Si": {"I": "1/2", "γ/2π_MHz/T": -8.465, "natural_abundance_percent": 4.6832, "tests_on_radicals": {"with s-like spin": {"all_electron_a_in_HSE06_MHz": -416, "VASP's_error_percent": {"HSE06": 1, "r²SCAN": -5, "PBEsol": 2}}, "with pure p spin": {"all_electron_a_in_HSE06_MHz": -145, "VASP's_error_percent": {"HSE06": 3, "r²SCAN": -15, "PBEsol": 8}}, "VASP's_error_in_b_in_HSE06_percent": -1}}}, "about_the_shells": "No symmetry was imposed on the runs. The approximate point group has those of the crystal's operations that keep the nearby atoms within 0.07 Å (0.2 Å in a flexible network, if its bonds match), and the main spins and their couplings within 15%, in HSE06 or on a mesh if one was run. Spins and tensors are averaged over it, since the supercell and its k-point often have less symmetry than the defect. Where they split like nuclei by more than that, the group found is too low. A shell is the nuclei of one element that lie about as far from the defect's middle and whose principal values match within about 5% of the largest, by symmetry or by chance. Its values are their mean, and its place, neighbours and axis are those of one of them. Only the defect's own atoms, those with the most spin and the most strongly coupled are given, and none that lies nearly as close to the defect's image in the next cell. The values are for one frozen structure, whose spin can be gathered on fewer atoms than ESR finds. A real centre that hops or tunnels between like distortions shows their average, and one on another of the host's sites may differ.", "approximate_point_group": "Cs", "shells": [{"nucleus": "¹⁴N", "count": 1, "role": "the defect's own and the one with the most spin in HSE06", "place_Å": "0.00 -0.63 -0.53", "neighbours": "1 P at 1.63 Å and 2 Zr at 2.26 to 2.33 Å", "spin_on_each_atom": {"HSE06": 0.842, "DD-PBE0": 0.844, "r²SCAN": 0.813, "PBEsol": 0.732}, "spin_in_its_sphere_in_HSE06": {"s": 0.019, "p": 0.533}, "isotropic_a_MHz": {"HSE06": 24.7, "DD-PBE0": 24.7, "r²SCAN": 48.9, "PBEsol": 17.6}, "core's_part_of_a_in_HSE06_MHz": -38.4, "axial_b_MHz": {"HSE06": 38.6, "DD-PBE0": 38.8, "r²SCAN": 38.1, "PBEsol": 33.5}, "principal_values_in_HSE06_MHz": [102, -14.7, -13.1], "axis_of_b_in_HSE06": "1.00 0.00 0.00", "quadrupole_coupling_eQVzz/h_MHz": {"HSE06": 5.41, "DD-PBE0": 5.44, "r²SCAN": 5.23, "PBEsol": 4.68}, "η_in_HSE06": 0.71}, {"nucleus": "³¹P", "count": 1, "role": "the defect's own", "place_Å": "0.00 0.63 0.53", "from_the_nearest_atom_with_the_most_spin_Å": 1.63, "neighbours": "3 O at 1.54 Å and 1 N at 1.63 Å", "spin_on_each_atom": {"HSE06": 0.014, "DD-PBE0": 0.014, "r²SCAN": 0.009, "PBEsol": 0.012}, "spin_in_its_sphere_in_HSE06": {"s": -0.004, "p": -0.009, "d": 0.015}, "isotropic_a_MHz": {"HSE06": -87.2, "DD-PBE0": -87.2, "r²SCAN": -82.9, "PBEsol": -76.7}, "axial_b_MHz": {"HSE06": -2.12, "DD-PBE0": -2.12, "r²SCAN": -2.01, "PBEsol": -2.07}, "principal_values_in_HSE06_MHz": [-91.4, -85.2, -84.9], "axis_of_b_in_HSE06": "0.00 0.96 -0.29"}, {"nucleus": "¹⁷O", "count": 2, "place_Å": "2.07 0.56 -2.05", "from_the_nearest_atom_with_the_most_spin_Å": 2.82, "neighbours": "1 Si at 1.63 Å and 2 Zr at 2.12 to 2.32 Å", "spin_on_each_atom": {"HSE06": 0.022, "DD-PBE0": 0.022, "r²SCAN": 0.026, "PBEsol": 0.034}, "spin_in_its_sphere_in_HSE06": {"s": 0.001, "p": 0.019}, "isotropic_a_MHz": {"HSE06": -7.07, "DD-PBE0": -7.07, "r²SCAN": -8.23, "PBEsol": -5.9}, "core's_part_of_a_in_HSE06_MHz": 3.08, "axial_b_MHz": {"HSE06": -4.04, "DD-PBE0": -4.0, "r²SCAN": -4.74, "PBEsol": -5.53}, "principal_values_in_HSE06_MHz": [-15.2, -3.1, -2.96], "axis_of_b_in_HSE06": "0.62 0.56 -0.55", "quadrupole_coupling_eQVzz/h_MHz": {"HSE06": -2.75, "DD-PBE0": -2.75, "r²SCAN": -2.53, "PBEsol": -2.39}, "η_in_HSE06": 0.96}, {"nucleus": "⁹¹Zr", "count": 1, "place_Å": "0.00 -2.83 -1.00", "from_the_nearest_atom_with_the_most_spin_Å": 2.26, "neighbours": "7 O at 2.09 to 2.30 Å and 1 N at 2.26 Å", "spin_on_each_atom": {"HSE06": -0.006, "DD-PBE0": -0.006, "r²SCAN": -0.008, "PBEsol": -0.006}, "spin_in_its_sphere_in_HSE06": {"s": -0.002, "p": -0.001, "d": -0.006}, "isotropic_a_MHz": {"HSE06": 12.0, "DD-PBE0": 11.8, "r²SCAN": 12.1, "PBEsol": 9.74}, "axial_b_MHz": {"HSE06": 0.96, "DD-PBE0": 0.97, "r²SCAN": 1.05, "PBEsol": 0.73}, "principal_values_in_HSE06_MHz": [13.9, 11.5, 10.6], "axis_of_b_in_HSE06": "0.00 0.97 0.25", "quadrupole_coupling_eQVzz/h_MHz": {"HSE06": -18.1, "DD-PBE0": -18.1, "r²SCAN": -18.9, "PBEsol": -19.7}, "η_in_HSE06": 0.17}, {"nucleus": "¹⁷O", "count": 2, "place_Å": "-1.19 0.60 1.50", "from_the_nearest_atom_with_the_most_spin_Å": 2.65, "neighbours": "1 P at 1.54 Å and 2 Zr at 2.24 to 2.37 Å", "spin_on_each_atom": {"HSE06": 0.027, "DD-PBE0": 0.027, "r²SCAN": 0.032, "PBEsol": 0.039}, "spin_in_its_sphere_in_HSE06": {"s": 0.001, "p": 0.024}, "isotropic_a_MHz": {"HSE06": -3.08, "DD-PBE0": -3.1, "r²SCAN": -4.22, "PBEsol": -1.68}, "core's_part_of_a_in_HSE06_MHz": 4.13, "axial_b_MHz": {"HSE06": -5.42, "DD-PBE0": -5.37, "r²SCAN": -6.22, "PBEsol": -6.87}, "principal_values_in_HSE06_MHz": [-13.9, 2.45, 2.23], "axis_of_b_in_HSE06": "0.00 0.65 0.76", "quadrupole_coupling_eQVzz/h_MHz": {"HSE06": -5.33, "DD-PBE0": -5.34, "r²SCAN": -5.1, "PBEsol": -4.74}, "η_in_HSE06": 0.41}, {"nucleus": "⁹¹Zr", "count": 1, "place_Å": "0.00 0.55 -2.54", "from_the_nearest_atom_with_the_most_spin_Å": 2.33, "neighbours": "7 O at 2.12 to 2.42 Å and 1 N at 2.33 Å", "spin_on_each_atom": {"HSE06": -0.012, "DD-PBE0": -0.012, "r²SCAN": -0.013, "PBEsol": -0.011}, "spin_in_its_sphere_in_HSE06": {"s": -0.002, "p": -0.001, "d": -0.009}, "isotropic_a_MHz": {"HSE06": 8.05, "DD-PBE0": 8.24, "r²SCAN": 8.17, "PBEsol": 6.59}, "axial_b_MHz": {"HSE06": 0.45, "DD-PBE0": 0.46, "r²SCAN": 0.47, "PBEsol": 0.43}, "principal_values_in_HSE06_MHz": [8.96, 7.81, 7.39], "axis_of_b_in_HSE06": "0.00 -0.58 0.81", "quadrupole_coupling_eQVzz/h_MHz": {"HSE06": -32.3, "DD-PBE0": -32.4, "r²SCAN": -32.3, "PBEsol": -32.1}, "η_in_HSE06": 0.16}, {"nucleus": "¹⁷O", "count": 1, "place_Å": "0.00 1.80 -0.46", "from_the_nearest_atom_with_the_most_spin_Å": 2.43, "neighbours": "1 P at 1.54 Å and 2 Zr at 2.20 to 2.42 Å", "spin_on_each_atom": {"HSE06": 0.019, "DD-PBE0": 0.018, "r²SCAN": 0.022, "PBEsol": 0.028}, "spin_in_its_sphere_in_HSE06": {"p": 0.017}, "isotropic_a_MHz": {"HSE06": 0.17, "DD-PBE0": 0.19, "r²SCAN": -0.42, "PBEsol": 0.97}, "core's_part_of_a_in_HSE06_MHz": 2.88, "axial_b_MHz": {"HSE06": -3.56, "DD-PBE0": -3.52, "r²SCAN": -3.99, "PBEsol": -4.81}, "principal_values_in_HSE06_MHz": [-6.96, 4.01, 3.46], "axis_of_b_in_HSE06": "1.00 0.00 0.00", "quadrupole_coupling_eQVzz/h_MHz": {"HSE06": -5.27, "DD-PBE0": -5.28, "r²SCAN": -5.07, "PBEsol": -4.77}, "η_in_HSE06": 0.14}, {"nucleus": "²⁹Si", "count": 2, "place_Å": "3.31 0.56 -1.00", "from_the_nearest_atom_with_the_most_spin_Å": 3.55, "neighbours": "4 O at 1.62 to 1.63 Å", "spin_on_each_atom": {"HSE06": 0.0, "DD-PBE0": 0.0, "r²SCAN": 0.0, "PBEsol": 0.0}, "isotropic_a_MHz": {"HSE06": 0.84, "DD-PBE0": 0.83, "r²SCAN": 1.01, "PBEsol": 1.12}, "axial_b_MHz": {"HSE06": -0.34, "DD-PBE0": -0.34, "r²SCAN": -0.33, "PBEsol": -0.29}, "principal_values_in_HSE06_MHz": [1.2, 1.15, 0.17], "axis_of_b_in_HSE06": "0.92 0.37 -0.16"}], "agreement_between_methods": {"about": "Each is against HSE06. The overlap is 1 − Σ|s − s′|/Σ(|s| + |s′|) over all atoms, and is 1 where their spins are the same. The counts and the mean are over the shells above that have a principal value of 5 MHz or more in HSE06, and the mean is of the changes' sizes, in the principal value whose axis lies nearest to that of HSE06's largest. DD-PBE0 has nearly HSE06's share of exact exchange in this host, so their agreement is little test.", "DD-PBE0": {"overlap_of_the_atoms'_spins": 1.0, "shells_with_the_same_sign_of_a": "7 of 7", "same_strongest_shell": true, "mean_change_in_the_largest_principal_value_percent": 1}, "r²SCAN": {"overlap_of_the_atoms'_spins": 0.96, "shells_with_the_same_sign_of_a": "6 of 7", "same_strongest_shell": true, "mean_change_in_the_largest_principal_value_percent": 13}, "PBEsol": {"overlap_of_the_atoms'_spins": 0.89, "shells_with_the_same_sign_of_a": "7 of 7", "same_strongest_shell": true, "mean_change_in_the_largest_principal_value_percent": 16}}, "host_crystal": {"space_group": "I4_1/amd", "primitive_cell_Å": ["3.3114 3.3114 2.9940", "-3.3114 -3.3114 2.9940", "3.3114 -3.3114 -2.9940"], "supercell_matrix": [[-3, -2, -2], [2, 0, -1], [0, -1, 2]], "nearest_image_Å": 13.8}, "run_times": ["a rough start in PBEsol or PBEsol+U, an HSE06 relaxation, and the couplings in HSE06 and then in the three other methods, in VASP (180 atoms): 19,676 s on 16 vCPUs (AMD EPYC)."]}